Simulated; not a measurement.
{"material": "amorphous Al₅₄Na₂₅P₁₁Si₁₀ oxide", "family": "silicate glasses and oxynitrides", "design": {"base": "Al", "second": "Si", "second_percent": 10, "third": "P", "third_percent": 11, "fourth": "Na", "fourth_percent": 25, "nitrogen": 0}, "nominal_atomic_percent": {"Al": 22.41, "Na": 10.37, "O": 58.51, "P": 4.56, "Si": 4.15}, "method": "The learned potential PET-MAD-S 1.6 cooled 6 melts of about 102 atoms (starting temperature 3300 to 3700 K) at 73 to 82 K/ps, with its pressure corrected to DFT's, to 45% of their starting temperature, and then to 300 K in a few ps. r²SCAN+rVV10 then relaxed each glass's atoms and volume at 0 K. Springs kept the hot anions from pairing. So fast a quench leaves more disorder than a real glass has, and the composition may really crystallise or unmix. VASP then calculated the cells in r²SCAN+rVV10 at one k-point, without spin. A cell counts as relaxed if no force is over 0.15 eV/Å. A learned potential proposes how the ions follow a strain or a field, and directions in which it slides are pinned. That can leave one cell's modulus a fifth too high. The moduli are Voigt's averages, an upper bound. Neighbours are counted within 1.32 times the cation's usual distance to its three nearest anions, and their means are over the cations. The mean bond length averages each kind of bond's median. The formation energy is from the elements' crystals and molecules, whose runs had their own cutoff and k-meshes, with no correction. The electrons' responses are plain r²SCAN's. The spectrum is of independent electrons on a finer mesh, with the empty bands raised by HSE06's shift. Tauc's line is fitted where α is 30,000 to 200,000 per cm, and no gap is given where it ends well below the cells' lowest transitions. The index is at 633 nm, from ε∞ in a finite field, with that spectrum's dispersion.", "check_against_measurements": {"summary": "Against measurements on dense films and bulk glasses of oxides and oxynitrides, this method's mean error, and its root-mean-square error in a change, were: density 1% low and 5% (45 cases); Young's modulus 18% low and 21% (29 cases); index 1% high and 3% (34 cases); dielectric constant κ 3% low and 37% (76 cases); Tauc gap 13% low and 23% (31 cases, and 1 with no value). Over amorphous materials of all sorts, they were 1% high and 2% for 50 bond lengths, and 1% high and 13% for 53 coordination numbers. No formation energy or thermal conductivity was compared.", "properties": {"density": {"bar": "met", "least_change_taken_as_resolved": "12%"}, "Young's modulus": {"bar": "missed, with an error in a change of 21% (23% among films), against a bar of 11% and 64% for predicting no change", "least_change_taken_as_resolved": "26%"}, "refractive index": {"bar": "missed, with an error in a change of 4.1% among films, against a bar of 3.5% and 19% for predicting no change", "least_change_taken_as_resolved": "7%"}, "dielectric constant κ": {"bar": "missed, with an error in a change of 37% (45% among films), against a bar of 15% and 90% for predicting no change", "least_change_taken_as_resolved": "45%"}, "Tauc gap": {"bar": "missed, with an error in a change of 23%, against a bar of 9% and 39% for predicting no change", "least_change_taken_as_resolved": "26%"}, "mean bond length": {"bar": "missed, with an error in a change of 2.7% among films, against a bar of 2% and 22% for predicting no change", "least_change_taken_as_resolved": "4%"}, "mean coordination number": {"bar": "missed, with an error in a change of 13% (15% among films), against a bar of 10% and 69% for predicting no change", "least_change_taken_as_resolved": "17%"}}}, "density_g_per_cm3": {"mean": 2.674, "standard_error": 0.03, "cells": 6}, "youngs_modulus_gpa": {"mean": 79.623, "standard_error": 5.066, "cells": 6}, "refractive_index": {"mean": 1.555, "standard_error": 0.006, "cells": 4}, "static_dielectric_constant": {"mean": 7.087, "standard_error": 0.141, "cells": 4}, "tauc_gap_ev": {"mean": 5.746, "standard_error": 0.059, "cells": 4}, "mean_coordination": {"mean": 4.581, "standard_error": 0.052, "cells": 6}, "mean_bond_length_angstrom": {"mean": 1.952, "standard_error": 0.01, "cells": 6}, "formation_energy_ev_per_atom": {"mean": -2.927, "standard_error": 0.008, "cells": 6}, "reuss_lower_bound_on_youngs_modulus_gpa": 70.866, "neighbours": {"Al": {"O": {"number": 4.255, "median_distance_angstrom": 1.784}}, "Na": {"O": {"number": 5.778, "median_distance_angstrom": 2.442}}, "O": {"Al": {"number": 1.633, "median_distance_angstrom": 1.784}, "Na": {"number": 1.02, "median_distance_angstrom": 2.442}, "P": {"number": 0.314, "median_distance_angstrom": 1.533}, "Si": {"number": 0.28, "median_distance_angstrom": 1.623}}, "P": {"O": {"number": 4.0, "median_distance_angstrom": 1.533}}, "Si": {"O": {"number": 4.0, "median_distance_angstrom": 1.623}}}, "spectrum": {"note": "Near and below the gap it includes the defect states that so fast a quench leaves.", "photon_energy_ev": [4.7, 5.2, 5.7, 6.2, 6.7, 7.2, 7.7, 8.2, 8.7], "epsilon_2": [0.0, 0.006, 0.016, 0.054, 0.138, 0.262, 0.448, 0.624, 0.814]}, "notes_on_the_results": {"remarks": ["HSE06's highest filled and lowest empty levels at Γ, which may be a defect's, lie 5.54, 5.21, 5.03, 5.49 eV apart in the cells. It puts the six levels on each side of the gap 1.10 eV further apart, on average, than r²SCAN does.", "Tauc's line is fitted to the cells' mean r²SCAN spectrum of independent electrons, raised by that much, where α is 30,000 to 200,000 cm⁻¹. α first reaches 10,000 cm⁻¹ at 6.25 eV and 100,000 cm⁻¹ at 7.75 eV.", "The cells' own indices are 1.556, 1.563, 1.561, 1.538, and those cells' mean density is 2.663 g/cm³."]}, "run_times": ["melt and quench on the learned potential PET-MAD-S 1.6 (with VASP's single points, to correct its pressure), 6 runs (100 to 103 atoms): 6,574 to 7,726 s each on 4 vCPUs (AMD EPYC).", "r²SCAN+rVV10 relaxation in VASP, 6 runs (100 to 103 atoms): 414 to 1,843 s each on 16 vCPUs (AMD EPYC, Intel Xeon).", "r²SCAN response to a field in VASP, 4 runs (101 to 103 atoms): 1,220 to 1,717 s each on 16 vCPUs (AMD EPYC).", "r²SCAN response to a field in VASP (again, by damped steps, as the Born charges had missed their sum rule) (102 atoms): 2,343 s on 16 vCPUs (AMD EPYC).", "r²SCAN+rVV10 force constants in VASP, 4 runs (101 to 103 atoms): 859 to 2,131 s each on 16 vCPUs (AMD EPYC, Intel Xeon).", "r²SCAN+rVV10 elastic constants in VASP, 6 runs (100 to 103 atoms): 1,341 to 2,232 s each on 16 vCPUs (AMD EPYC, Intel Xeon).", "HSE06 levels in VASP, 4 runs (101 to 103 atoms): 95 to 167 s each on 16 vCPUs (AMD EPYC, Intel Xeon).", "r²SCAN optical spectrum in VASP, 4 runs (101 to 103 atoms): 501 to 648 s each on 16 vCPUs (AMD EPYC, Intel Xeon)."]}